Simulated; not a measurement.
{"formula": "Zr2CS", "space_group": "P6_3/mmc", "property": "vacancy", "of": {"defect": "S vacancy", "charge": 0}, "method": {"name": "r²SCAN supercell, relaxed in a fixed cell", "program": "dft", "known_error": "In 25 pure metals the vacancy's energy was 0.3 eV from the measured one on average and up to 1.1 eV off; no alloy or metallic compound was checked, and of magnetic compounds only two oxides, whose O vacancies were 0.3 and 0.9 eV too high."}, "notes": ["It is in a supercell of 72 atoms that repeats every 10.3 Å.", "In the compound the chemical potential of S is at most its element's, and wherever it is lower, the vacancy costs less by as much."], "structure": {"cell": {"a": 3.427, "c": 12.2}, "sites": [["Zr", "4f", "1/3", "2/3", 0.6003], ["C", "2a", 0, 0, 0], ["S", "2c", "1/3", "2/3", 0.25]], "relaxed_in": "r²SCAN", "starting_structure": "a measured one from the Crystallography Open Database"}, "values": {"formation_energy_with_its_atom_put_in_its_element_eV": 4.64, "the_same_with_no_atom_moved_eV": 4.71, "element_as": "orthorhombic S₈ (space group Fddd)", "change_of_net_moment_muB": 0.0}, "ground_state": {"method": "r²SCAN", "program": "dft", "energy_above_hull_meV_per_atom": 0, "magnetic_order": "none"}, "notes_on_the_results": {"notes": ["Relaxing moves the nearest atoms: 6 Zr by 0.01 Å outwards.", "A learned potential (PET-OMat) gave DFT its first guess, and found no other low minimum by pushing the atoms around this vacancy."]}, "run_times": {"this_property": ["The learned potential PET-OMat, relaxations of a supercell with a vacancy (71 atoms, 1 defect position): 36 s on 16 vCPUs (AMD EPYC).", "r²SCAN relaxation in a fixed cell, 2 runs (3×3×3 k-mesh, 4 steps): 33 s (71 atoms) and 42 s (72 atoms) on 16 vCPUs (AMD EPYC).", "r²SCAN single point, 4 runs (71 atoms): from 27 s (3×3×3 k-mesh) to 59 s (180 k-points) on 16 vCPUs (AMD EPYC), summing to 3.2 min.", "r²SCAN single point, 2 runs (8 atoms): 6 s (243 k-points) and 13 s (1,620 k-points) on 4 vCPUs (AMD EPYC).", "Together these used 83 vCPU-minutes.", "Its runs, timed or not, include those on the perfect crystal, but not any shared ones behind its element's energy."]}}